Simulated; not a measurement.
{"formula": "Mn2Al", "space_group": "I4/mmm", "property": "phonon-limited electrical resistivity", "method": {"name": "An attempt at harmonic phonons and their coupling to the electrons by linear response in r²SCAN, without spin–orbit coupling, and then at the Boltzmann equation, whose result our own script scales to the converged plasma energy", "program": "dft", "known_error": "In our tests it gave 0.35 to 1.6 times the measured resistivities of 37 compounds, and typically 0.85 times."}, "notes": ["The DFT code relaxed the crystal again in r²SCAN, where its volume is 16.5% smaller, its cell's proportions change by 23% and its atoms move by up to 0.11 Å. Linear response gave its harmonic phonons and their coupling to the electrons, on a mesh that stands for a supercell 11 Å wide. The electrons' smearing of 0.4 eV, with which the phonons were calculated, can hide a weak charge-density wave. For the sums over the Fermi surface, the phonons and their coupling were interpolated onto a much denser mesh.", "By Drude's formula, the resistivity is scaled from the plasma energy on the Fermi surface's mesh to the converged one. The mean free path isn't scaled, and its change with the mesh isn't given. With an eighth of the points on the mesh for the Fermi surface, the resistivity comes out within 1%, and the wire's differs by under 1%. The full mesh's density of states is within 3% of the converged one. The phonons' own mesh wasn't refined. At q = (0.5, 0, 0.5) in the reciprocal axes of the cell that is given, where a distortion would double the primitive cell, the phonons are merely interpolated, so an instability there could be missed.", "Spin fluctuations are left out, and if they are strong here they would add to the resistivity.", "The remaining notes are on the crystal's structure and ground state.", "r²SCAN can give a metal moments that are too large, or that the real one lacks, and can choose the wrong order.", "r²SCAN's large moments on Mn made several metals' volumes over 5% too large in our tests."], "caution": "The crystal's structure or ground state is in some doubt; see the notes after the results.", "structure": {"cell": {"a": 2.751, "c": 10.715}, "sites": [["Mn", "4e", 0, 0, 0.3328], ["Al", "2a", 0, 0, 0]], "relaxed_in": "r²SCAN", "starting_structure": "a calculated one from the Open Quantum Materials Database"}, "values": {"resistivity_300K_microohm_cm": null}, "ground_state": {"method": "r²SCAN", "program": "dft", "energy_above_hull_meV_per_atom": 38, "magnetic_order": "antiferromagnetic"}, "notes_on_the_results": {"notes": ["No value is given. The ground state has moments, which a run in PBEsol didn't keep, and this calculation is of the crystal without them.", "r²SCAN relaxes it to a rather different crystal. The run's numbers follow all the same. They may be far off.", "By the Boltzmann equation, phonons give a perfect crystal 20.4 μΩ cm at 300 K, as the inverse of its mean conductivity. It is 15.9 in the plane of a and b, and 47.0 along c.", "Carriers, in r²SCAN: a plasma energy of 4.02 eV, 0.91 states per eV per atom at the Fermi level, and a root mean square speed of 0.28 × 10⁶ m/s. The plasma energy is a root mean square over directions. It is 4.48 in the plane of a and b, and 2.88 along c. The density of states is averaged over much less than 0.1 eV, and a mean over that range differs from it.", "Scattering: λ = 0.32, and λ_tr = 0.32 with each collision counted by how much it turns the current. Half of λ_tr comes from phonons under 29.5 meV. The lifetime, by Drude's formula, is 14.9 fs.", "In μΩ cm, the resistivity is 1207 λ_tr over the square of the plasma energy in eV, times 0.88 for how fully 300 K excites the phonons, and times 0.97 for the rest: the current favours the states that scatter least, and the bands change within kT of the Fermi level. With only the temperature and the phonons' excitation changed, as in Ziman's formula, it rises by 0.415% per K at 300 K, and falls to 1.50 μΩ cm at 77 K, where that formula errs high. Half of the resistivity at 77 K comes from phonons under 24.8 meV.", "The mean free path, weighted by the current, is 5.84 nm. A square wire 8 nm wide along a, the best of three directions at right angles, would have 27.0 μΩ cm, if its walls scatter every electron diffusely. Wires in other directions may differ: in our two tests on cubic metals, they gave up to 7% more in NiAl, and about twice as much in ReO₃.", "The remaining notes are on the crystal's structure and ground state.", "The crystal's relaxation moved far from the starting structure."]}, "run_times": {"this_property": ["r²SCAN single point (3 atoms, 243 k-points): 4 s on 4 vCPUs (AMD EPYC).", "r²SCAN relaxation, 2 runs (3 atoms, 1,125 k-points): 6 s (2 steps) and 10 s (9 steps) on 4 vCPUs (AMD EPYC).", "r²SCAN relaxation (3 atoms, 6,561 k-points, 4 steps): 12 s on 16 vCPUs (AMD EPYC).", "r²SCAN DFPT electron–phonon coupling with its ground state, Boltzmann resistivity and Eliashberg equations (3 atoms, 864 k-points, 32-point q-mesh, 16,384-point fine k- and q-mesh): 19 min on 16 vCPUs (AMD EPYC).", "Together these used 5.0 vCPU-hours."]}}